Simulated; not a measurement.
{"formula": "Mn2InC", "space_group": "P6_3/mmc", "property": "magnetic moments under pressure", "method": {"name": "r²SCAN, from cells of slightly less and more volume with the shape and atoms relaxed, at 0 K", "program": "dft", "known_error": "In our tests of r²SCAN on three strongly magnetic metals, the net moment's fall with pressure was within 12% of the measured one in two of them, but three times too small in YFe₂, and in 29 crystals whose d ln m/d ln V was 1 or more, another meta-GGA found no magnetic order in half, and typically differed by a factor of two in the rest."}, "notes": ["r²SCAN can give V, Cr or Mn moments that are too large, or that the real metal lacks, and may then make it far too soft. In one test, on ten metals in which a third or more of the atoms were of those elements and had at least 1 μB, three bulk moduli were 24 to 43% below the measured ones, and the rest within 18%.", "The remaining notes are on the crystal's structure and ground state.", "r²SCAN can give a metal moments that are too large, or that the real one lacks, and can choose the wrong order."], "structure": {"cell": {"a": 3.017, "c": 13.061}, "sites": [["Mn", "4f", "1/3", "2/3", 0.5756], ["In", "2c", "1/3", "2/3", 0.25], ["C", "2a", 0, 0, 0]], "relaxed_in": "r²SCAN", "starting_structure": "a calculated one from the Open Quantum Materials Database"}, "values": {"log_moment_slope_with_log_volume": 0.76, "hydrostatic_bulk_modulus_GPa": 135}, "ground_state": {"method": "r²SCAN", "program": "dft", "energy_above_hull_meV_per_atom": 35, "magnetic_order": "antiferromagnetic"}, "notes_on_the_results": {"notes": ["With 2% less and more volume (steps of 0.02 in ln V), and the shape and atoms relaxed, in the same magnetic order, the pressure changes by +2.87 and −2.53 GPa, which is a bulk modulus of 135 GPa. Each 1% of volume changes a by 0.32% and c by 0.36%.", "The integral of the spin density's size, which is 1.52 μB per atom, changes by −1.46% when squeezed and by +1.59% when stretched, so d ln m/d ln V is 0.76."]}, "run_times": {"this_property": ["r²SCAN relaxation in a fixed cell, 5 runs (8 atoms, 1,024 k-points, spin-polarised): from 14 s (1 step) to 28 s (3 steps) on 16 vCPUs (Intel Xeon), summing to 1.8 min."]}}